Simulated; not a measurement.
{"formula": "Pd4AgAu2", "space_group": "P1", "property": "electric field gradients and quadrupole couplings", "method": {"name": "r²SCAN", "program": "our DFT code", "known_error": "These runs use's own PAW data, which differ from the ground state's."}, "notes": ["The gradients are for atoms at rest. Vzz is the tensor's principal value of largest size. A coupling is the size of eQVzz/h, for the isotope's tabulated quadrupole moment Q (Stone, IAEA, INDC(NDS)-0833, 2021). A site's number counts its element's sites in the structure's order.", "Spin–orbit coupling is left out, which can move the gradients at and beside Au. In our tests it moved some heavy elements' by next to nothing, and Bi's in Bi₂Se₃ by over half."], "caution": "Some of these results are doubtful; see the notes after them.", "structure": {"cell": {"a": 4.899, "b": 6.31, "c": 7.474, "alpha": 89.94, "beta": 89.78, "gamma": 104.91}, "sites": [["Pd", "1a", 0, 0, 0], ["Pd", "1a", 0.0015, 0.4986, 0.4995], ["Pd", "1a", 0.2884, 0.3651, 0.2147], ["Pd", "1a", 0.4307, 0.288, 0.5706], ["Pd", "1a", 0.4356, 0.788, 0.071], ["Pd", "1a", 0.7191, 0.6473, 0.7857], ["Pd", "1a", 0.8582, 0.075, 0.6423], ["Pd", "1a", 0.8631, 0.5768, 0.1417], ["Ag", "1a", 0.1455, 0.9311, 0.3542], ["Ag", "1a", 0.5756, 0.7131, 0.4282], ["Au", "1a", 0.1467, 0.4316, 0.8564], ["Au", "1a", 0.2844, 0.8594, 0.7129], ["Au", "1a", 0.5721, 0.2167, 0.9293], ["Au", "1a", 0.7191, 0.1508, 0.2866]], "relaxed_in": "r²SCAN", "starting_structure": "a calculated one from the Alexandria database"}, "values": {"sites": {"Pd1": {"Vzz_1e21_V_per_m2": null}, "Pd2": {"Vzz_1e21_V_per_m2": -1.51, "asymmetry": 0.66, "isotope": "105Pd", "quadrupole_coupling_size_MHz": 24.1, "highest_NQR_line_MHz": 6.75}, "Pd3": {"Vzz_1e21_V_per_m2": -0.81, "asymmetry": 0.73, "isotope": "105Pd", "quadrupole_coupling_size_MHz": 13.0, "highest_NQR_line_MHz": 3.58}, "Pd4": {"Vzz_1e21_V_per_m2": -0.82, "asymmetry": 0.81, "isotope": "105Pd", "quadrupole_coupling_size_MHz": 13.0, "highest_NQR_line_MHz": 3.55}, "Pd5": {"Vzz_1e21_V_per_m2": -1.77, "asymmetry": 0.88, "isotope": "105Pd", "quadrupole_coupling_size_MHz": 28.3, "highest_NQR_line_MHz": 7.64}, "Pd6": {"Vzz_1e21_V_per_m2": 1.54, "asymmetry": 0.98, "isotope": "105Pd", "quadrupole_coupling_size_MHz": 24.5, "highest_NQR_line_MHz": 6.51}, "Pd7": {"Vzz_1e21_V_per_m2": -1.11, "asymmetry": 0.78, "isotope": "105Pd", "quadrupole_coupling_size_MHz": 17.6, "highest_NQR_line_MHz": 4.83}, "Pd8": {"Vzz_1e21_V_per_m2": -1.65, "asymmetry": 0.66, "isotope": "105Pd", "quadrupole_coupling_size_MHz": 26.3, "highest_NQR_line_MHz": 7.35}, "Ag1": {"Vzz_1e21_V_per_m2": -1.17, "asymmetry": 0.93}, "Ag2": {"Vzz_1e21_V_per_m2": 1.13, "asymmetry": 0.96}, "Au1": {"Vzz_1e21_V_per_m2": -0.72, "asymmetry": 0.19, "Vzz_axis": "at 12° to its shortest bond (to Au)", "isotope": "197Au", "quadrupole_coupling_size_MHz": 9.5, "highest_NQR_line_MHz": 4.78}, "Au2": {"Vzz_1e21_V_per_m2": 2.53, "asymmetry": 0.46, "Vzz_axis": "at 75° to its shortest bond (to Pd)", "isotope": "197Au", "quadrupole_coupling_size_MHz": 33.5, "highest_NQR_line_MHz": 17.3}, "Au3": {"Vzz_1e21_V_per_m2": -0.86, "asymmetry": 0.1, "Vzz_axis": "at 12° to its shortest bond (to Au)", "isotope": "197Au", "quadrupole_coupling_size_MHz": 11.4, "highest_NQR_line_MHz": 5.71}, "Au4": {"Vzz_1e21_V_per_m2": -2.97, "asymmetry": 0.38, "Vzz_axis": "at 31° to its shortest bond (to Pd)", "isotope": "197Au", "quadrupole_coupling_size_MHz": 39.3, "highest_NQR_line_MHz": 20.1}}}, "ground_state": {"method": "r²SCAN", "program": "our DFT code", "energy_above_hull_meV_per_atom": 12, "magnetic_order": "none"}, "notes_on_the_results": {"notes": ["In 10²¹ V/m², Vzz comes out as −0.38 (asymmetry 0.94) at Pd1. That isn't given as a value, since it changes much with the k-points.", "At Au1, a coarser mesh of k-points changes the gradient by 7%.", "At Au3, a coarser mesh of k-points changes the gradient by 7%.", "By Löwdin's projections in our DFT code, Au2's d orbitals hold 9.74 electrons, and dxy + dx²−y² − (dxz + dyz)/2 − dz² is −0.01, with z along the axis of Vzz; Au3's d orbitals hold 9.73 electrons, and dxy + dx²−y² − (dxz + dyz)/2 − dz² is 0.00, with z along the axis of Vzz; Au4's d orbitals hold 9.74 electrons, and dxy + dx²−y² − (dxz + dyz)/2 − dz² is +0.02, with z along the axis of Vzz. These counts move charge from anions to cations, so they compare only between sites with like neighbours, and to about 0.03 electron. A positive imbalance makes Vzz more positive, but uneven p orbitals, which aren't counted, often outweigh it.", "The gradient at Pd2, Pd3, Pd4, Pd5, Pd6, Pd7 and Pd8 is what is left of large parts that cancel. In our repeats of gradients over 0.3 × 10²¹ V/m² that passed our other checks, our DFT code's and VASP's sizes differed by over a quarter at 3 of 36 sites of Pd.", "The gradient at Au1, Au2, Au3 and Au4 is less sure than the known error says. Those of linear gold(I) were 11 to 38% too small, and those of square-planar gold(III) up to 1.9 mm/s off, most of all where the measured one is near zero.", "At Pd2, Pd3, Pd4, Pd5, Pd6, Pd7, Pd8, Ag1 and Ag2, a coarser mesh of k-points may change the gradient by up to a quarter, or by 0.04 × 10²¹ V/m² where it is small.", "Where the asymmetry is near 1, Vzz's sign and axis say little."]}, "run_times": {"this_property": ["Our DFT code, r²SCAN single point with electric field gradients (14 atoms, 880 k-points): 3.1 min on 16 vCPUs (Intel Xeon).", "Our DFT code, r²SCAN single point with electric field gradients on a coarser k-mesh as a check (14 atoms, 400 k-points): 91 s on 16 vCPUs (Intel Xeon).", "Our DFT code, r²SCAN single point (14 atoms, 400 k-points): 2.6 min on 16 vCPUs (Intel Xeon).", "Together these used 1.9 vCPU-hours."]}}